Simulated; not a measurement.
{"formula": "Mg8RuZn2", "space_group": "C2/m", "property": "optical response and colour of a metal", "method": {"name": "r²SCAN", "program": "dft", "known_error": "In our tests on 21 metals, its reflectance near 633 nm missed the measured one by 4 percentage points in the median, but by 19 to 28 in copper, TiN and AuAl₂, and in an earlier test by 38 in VN."}, "notes": ["The spectrum is that of independent particles, without local fields or spin–orbit coupling. The free electrons' damping isn't calculated, but taken as 0.1 eV. The transitions between bands are smeared by 0.1 eV, and their lifetimes, which would smooth peaks and dips, are left out.", "A reflectance is a flat surface's at normal incidence, and the colour is that of its mirror reflection in daylight. They and ε are means over polarisations. The film is free-standing and has that mean ε, and the sunlight is AM1.5G. The sphere is far smaller than the wavelength, and a value for a range is a mean over photon energy.", "The lowest plasmon is taken as the first energy at which ε₁ rises through zero with an ε₂ under 2, or under 5 if that zero is sharp. The strongest peak of energy loss can lie far higher. Over 8 eV ε₁ often grazes zero, so the plasmon can be many eV wide, and another zero could have counted. Its energy hasn't been tested against measurement."], "structure": {"cell": {"a": 14.938, "b": 4.535, "c": 6.786, "beta": 113.89}, "sites": [["Mg", "4i", 0.1085, 0, 0.4295], ["Mg", "4i", 0.1624, 0, 0.9181], ["Mg", "4i", 0.3285, 0, 0.7724], ["Mg", "4i", 0.477, 0, 0.2196], ["Ru", "2a", 0, 0, 0], ["Zn", "4i", 0.3078, 0, 0.3301]], "relaxed_in": "r²SCAN", "starting_structure": "a calculated one from the Alexandria database"}, "values": {"unscreened_plasma_energy_of_free_electrons_eV": 4.5, "least_unscreened_plasma_energy_over_polarisations_eV": 3.59, "polarisation_of_plasmon_and_onset": "in the direction in which the crystal conducts best", "lowest_plasmon_eV": 11.97, "interband_onset_eV": null, "reflectance_percent": {"450 nm": 71, "550 nm": 67, "633 nm": 70, "650 nm": 69}, "permittivity_at_633_nm": {"ε1": -14, "ε2": 25}, "interband_ε2": {"0.5 eV": 116, "0.75 eV": 64, "1 eV": 41, "1.25 eV": 32, "1.5 eV": 30, "2 eV": 24, "3 eV": 11, "5 eV": 2.3}, "plasmonic_quality_−ε1/ε2_at_633_nm": 0.57, "colour_CIELAB": {"L*": 86, "a*": 1, "b*": -2, "C*": 2}, "sunlight_absorbed_by_an_opaque_piece_percent": 29, "daylight_through_a_10_nm_film_percent": 18, "width_of_hyperbolic_range_eV": 0.0, "absorption_of_a_small_sphere_in_water_um2_per_um3": {"400 to 700 nm": 12, "700 to 1350 nm": 3.8}, "mean_interband_ε2_from_800_to_2500_nm": 51}, "ground_state": {"method": "r²SCAN", "program": "dft", "energy_above_hull_meV_per_atom": 74, "magnetic_order": "none"}, "notes_on_the_results": {"notes": ["The free electrons' plasma energy is 4.50 eV (4.9 along b, 4.9 at 13° from c and 3.6 at 11° from a). The plasmon is given for light polarised in the direction in which the crystal conducts best. With the transitions between bands, the lowest plasmon lies at 11.97 eV, where that polarisation's ε₁ rises through zero and ε₂, with the free electrons' part, is 0.37.", "For light polarised in the direction in which the crystal conducts best, the ε₂ of the transitions between bands is already over 1 at 0.3 eV, the lowest energy that is looked at, so no onset is given. A clear window, in which it stays under 1 just above the plasmon, is looked for only where the plasmon lies under 5 eV.", "At 633 nm, depending on the polarisation, the reflectance runs from 68 to 70%, a contrast of 2 points.", "The absorption of a small sphere of it in water has no strong, clear peak between 0.5 and 5 eV, but rises to 175 μm² per μm³ by 5 eV. The sphere's plasmon needs ε₁ near −3.5 and a small ε₂."]}, "run_times": {"this_property": ["r²SCAN single point with independent-particle optics (11 atoms, 320 k-points, 80-point k-mesh for the optics, 129 bands, k·p interpolation between the k-points): 33 s on 16 vCPUs (AMD EPYC)."]}}